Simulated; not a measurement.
{"title": "A matched pair for the selective deposition of HfO₂: Hf(MeCp)₂Me(OMe), with no inhibitor, on Cu(111) and on SiO₂", "precursor": "Hf(MeCp)₂Me(OMe) [methoxo(methyl)bis(methylcyclopentadienyl)hafnium]", "series": ["Selective deposition: Hf(MeCp)₂Me(OMe) [methoxo(methyl)bis(methylcyclopentadienyl)hafnium], with no inhibitor, on two surfaces. The first is each member in turn, and the second is amorphous SiO₂ with 4.1 OH per nm²", "Selective deposition: each precursor, with no inhibitor, on two surfaces. The first is bare Cu(111), and the second is amorphous SiO₂ with 4.1 OH per nm²", "Selective deposition: Hf(MeCp)₂Me(OMe) [methoxo(methyl)bis(methylcyclopentadienyl)hafnium], with no inhibitor, on two surfaces. The first is bare Cu(111), and the second is each member in turn"], "method": "Plane-wave PAW DFT, on periodic slabs. Learned potentials quenched any glass and proposed the poses and paths, and r²SCAN+rVV10 refined the lowest, so it gives the structures, bond lengths and charges. The other functionals' energies are single points on those structures, with hybrids only where the slab has a gap. A lower pose or path may exist, and only a few sorts of first reaction were searched.", "known_errors": "Such calculations failed our test of whether they predict a measured selectivity. A kinetic rule, which we fixed beforehand, turned their energies into a call of growth on one surface, on the other, or with no selectivity. It was right for 22 of 50 published cases (44%), where always saying “no selectivity” is right for 25. Of the 25 selective cases it got 6 and had 3 backwards, and it called 9 of the other 25 selective. Where all the functionals agreed it was right for 19 of 38. On 24 further cases it got 11, as does that same guess. This tests the slabs, the energies and that rule together, and says nothing of any one energy's accuracy. The simpler comparisons of rates that are given here weren't tested themselves, and neither they nor the methods' agreement should be read as a forecast of whether or where a film grows. Each surface is one small, ideal patch, which is taken to stay as it is. A rate is that of the most reactive site that was found, however scarce, so a face with few such sites can seem as reactive as one with many. Steps, grain boundaries, dirt, later reactions, the precursor's decomposition in the gas and the growth of nuclei are left out, so a ratio of first steps' rates isn't a film's selectivity. This method's transition states missed our check against measurements: r²SCAN+rVV10 put 18 of 19, mostly of small molecules on silicon and metals, lower against the gas than experiments do, and was off by 0.38 eV on average (76% of their mean size, or 3.7 decades in a rate at 250 °C), and rev-vdW-DF2 by 0.30 eV (59%). A second check judged r²SCAN+rVV10's mean errors by pass marks that we fixed beforehand. Its measurements are mostly of small molecules, and its desorptions mostly of weakly bound ones, near 200 K. The 55 free-energy barriers to desorption from metals were 22% off, mostly too high, which passes, but is no better than guessing one value for all (rev-vdW-DF2 was 30% off, mostly too low, and misses). Without Au and Ag r²SCAN+rVV10's error is 32%, which would miss. The 31 on bare oxides and graphite were 18% off, which passes (rev-vdW-DF2 was 29% off, and misses). The 20 prefactors of desorption were 1.5 decades off, mostly too high, which only just passes, but is no better than guessing one value for all. The 16 free-energy barriers to a first reaction on metals were 26% off, mostly too low, which misses (rev-vdW-DF2 was 26% off, mostly too low, and misses). The 14 free-energy barriers to a layer's decomposition on metals were 51% off, mostly too high, which misses, and is no better than guessing one value for all (rev-vdW-DF2 was 50% off, and misses). The worst was four times too high, in a perfect layer that left its fragments no free site, and 3 more layers gave no value. The 10 chances that a precursor reacts at a collision were 4.2 decades off, too high in 8, which misses, and is no better than guessing one value for all (rev-vdW-DF2 was 4.0 decades off, too high in 8, and misses). About half of those references are our estimates from the dose that saturates a face, whereas the calculation is for its best site. The 12 chances that H₂ or CH₄ reacts at a collision with a metal were 1.6 decades off, too high in 12, which passes (rev-vdW-DF2 was 1.0 decades off, too high in 10, and passes). The 43 full layers' densities were 27% off, which misses. On metals the outcome was right for 42 of 43 molecules that react on heating, and 18 of 27 that leave whole, which misses. Another 5 of its slowest cases hadn't ended. No rate was checked for a precursor of Mo, Ru or Hf, on a native oxide, or for any precursor on a layer. The SiO₂ slab isn't in its lowest form. The values here count from the slab as it was prepared, unless they say otherwise.", "definitions": "Energies are electronic ones, in eV, with no zero-point term. A binding energy, a top and a reaction energy count from the surface and the molecule apart, and are negative where they lie lower. A reaction's top is its highest saddle, or what stands in for one, and its products may lie higher still. Its barrier is that top above the whole molecule's bound state, as it's given. No barrier was searched between that state and the gas or a path's start, so the desorption barrier is taken as the binding's size. A reaction's values are those of the site where its path was followed, and its product may lie lower at another. A table of the fastest reaction's rates takes each method's own fastest at each temperature. A star marks what is bound to the surface, and ·H a molecule or ligand that has taken up a hydrogen.", "rates": {"about": "Rates are by transition-state theory, from each named method's energies on r²SCAN+rVV10's structures, with a value for each temperature. The spread is the range of the methods' logarithms. rev-vdW-DF2 and optB88-vdW are close kin, so their agreement shows little. Gases are ideal, with their translation, rigid rotation, symmetry number and spin. Calculated vibrations are r²SCAN+rVV10's harmonic ones, of the whole molecule and of the surface's light atoms that it engages. A small imaginary one counts as real, and any under 50 cm⁻¹ is raised to that. Estimated vibrations come from a rule of ours, which turns a gas's rigid motions into soft vibrations and is fitted to calculated ones, so their prefactors are only typical ones. On 919 calculated states, most of them outside that fit, it misses the free energy's thermal part by 12% on average (about 13-fold in a rate at 280 °C), and by far more with bulky ligands, so it's shifted to match a like calculated state where there is one. Every site is taken to cover 0.2 nm², to match the calculated one, to ignore its neighbours and to trap each molecule that strikes it while it's empty. Desorption follows from that by detailed balance. “At once” marks a constant over kT/h, about 10¹³ s⁻¹, where this theory fails and no spread is given. A reaction's rate is how fast an unreacted site is converted for good, if that were its only reaction. A product can fall back until its by-product leaves, or until a further step uses it up, which is assumed to take a second. Only the time that a site spends unreacted is counted, so a rate can exceed that step's. An H atom that splits off an arriving molecule on a metal is assumed not to return. The rate includes the wait for a molecule, so it can't exceed the collisions, and methods that all reach that limit may still differ on the barrier. Tunnelling, other conformers and a weakly bound molecule's free gliding are left out, so the spread isn't the whole error. These are single steps on an ideal face, and not rates of growth.", "celsius": [150, 250, 350], "pressures_Pa": {"precursor": 10}}, "surfaces": {"Cu(111)": {"is": "bare Cu(111)", "work_function_eV": {"r²SCAN+rVV10": 4.94}}, "SiO₂": {"is": "amorphous SiO₂ with 4.1 OH per nm²", "note": "This is one patch of 1.5 nm² of one glass, whose sites differ from each other and from other patches'. It has strained small rings, and hollows about 5 Å deep.", "its_form_here": "These are the values of another form of the surface, 0.02 eV below the prepared one in r²SCAN+rVV10, to which it relaxed once a molecule was taken off.", "slab's_band_edges_from_the_vacuum_eV": {"r²SCAN+rVV10": {"highest_filled": -7.93, "lowest_empty": -1.73}, "HSE06-D3(BJ)": {"highest_filled": -8.87, "lowest_empty": -1.54}}}}, "precursor_on_the_clean_surfaces": {"Cu(111)": {"cell": "1.48 nm², 108 atoms before the gas, 3×3 k-points and 540 eV", "whole_molecule": {"held_by": "no bond or hydrogen bond, going by distances", "shortest_distances_Å": {"its H to the face's Cu": 1.98}, "bader_charge_of_the_bound_molecule_e": 0.03, "binding_energy_eV": {"r²SCAN+rVV10": -1.19, "rev-vdW-DF2": -0.87, "optB88-vdW": -1.08, "spread": "0.32 eV (27%)"}, "vibrations": "calculated", "desorption": {"log10_prefactor_per_second_at_250_C": 18.1, "log10_rate_constant_per_second": {"r²SCAN+rVV10": [4.6, 7.2, 9.0], "rev-vdW-DF2": [8.3, 10.2, 11.5], "optB88-vdW": [5.9, 8.3, 9.8], "spread": [3.7, 3.0, 2.5]}}}, "fastest_reaction_by_r²SCAN+rVV10_at_250_C": {"equation": "Hf(MeCp)₂Me(OMe) → C₁₄H₁₉HfO* + H*, by C–H scission", "doubts": ["Some of these results are doubtful; see the notes after them."], "sort": "scission of one of its C–H bonds", "lengths_at_its_top_Å": {"C–H, parting": 1.7}, "bader_charge_of_the_gas's_atoms_at_its_end_e": -0.62, "barrier_eV": {"r²SCAN+rVV10": 1.13, "rev-vdW-DF2": 1.34, "optB88-vdW": 1.42, "spread": "0.29 eV (26%)"}, "reaction_energy_eV": {"r²SCAN+rVV10": -1.23, "rev-vdW-DF2": -0.53, "optB88-vdW": -0.6, "spread": "0.70 eV (57%)"}, "vibrations": "calculated", "log10_prefactor_per_second_at_250_C": 10.9, "notes_on_the_results": {"doubts": ["By r²SCAN+rVV10 at 250 °C its H could return within a second, so its rate holds only if that H is carried off.", "Its reaction energy is that of a lower form of the product, to which no way was calculated."]}}, "log10_rate_of_the_fastest_reaction_per_site_per_second": {"r²SCAN+rVV10": [-1.3, -1.9, -2.1], "rev-vdW-DF2": [-7.6, -6.8, -6.2], "optB88-vdW": [-6.1, -5.6, -5.2], "spread": [6.3, 4.9, 4.1]}, "other_reactions": [{"equation": "Hf(MeCp)₂Me(OMe) → Hf(MeCp)₂(OMe)* + Me*", "doubts": ["Some of these results are doubtful; see the notes after them."], "r²SCAN+rVV10": {"reaction_energy_eV": -1.2}, "notes_on_the_results": {"doubts": ["Its top is a constrained structure, and no saddle.", "At 250 °C its product mostly falls back."]}}]}, "SiO₂": {"cell": "1.45 nm², 101 atoms before the gas, 1×1 k-points and 540 eV", "whole_molecule": {"held_by": "1 hydrogen bond between its O and the face's H", "shortest_distances_Å": {"its O to the face's H": 1.56}, "its_most_stretched_bond": "Hf–O, by 4%", "bader_charge_of_the_bound_molecule_e": 0.09, "binding_energy_eV": {"r²SCAN+rVV10": -1.55, "rev-vdW-DF2": -1.45, "optB88-vdW": -1.84, "HSE06-D3(BJ)": -1.7, "ωB97M-V": -1.61, "spread": "0.39 eV (25%)"}, "vibrations": "calculated", "desorption": {"log10_prefactor_per_second_at_250_C": 20.0, "log10_rate_constant_per_second": {"r²SCAN+rVV10": [2.6, 6.0, 8.2], "rev-vdW-DF2": [3.8, 6.9, 9.0], "optB88-vdW": [-0.9, 3.1, 5.8], "HSE06-D3(BJ)": [0.8, 4.5, 6.9], "ωB97M-V": [1.9, 5.4, 7.7], "spread": [4.7, 3.8, 3.2]}}}, "fastest_reaction_by_r²SCAN+rVV10_at_250_C": {"equation": "O–H* + Hf(MeCp)₂Me(OMe) → O–Hf(MeCp)₂(OMe)* + CH₄", "doubts": ["Some of these results are doubtful; see the notes after them."], "sort": "exchange of its Me with the face's O–H", "lengths_at_its_top_Å": {"O–H, parting": 1.29, "Hf–C, parting": 2.41, "H–C, forming": 1.38, "Hf–O, forming": 3.57}, "barrier_eV": {"r²SCAN+rVV10": 0.81, "rev-vdW-DF2": 0.73, "optB88-vdW": 0.78, "HSE06-D3(BJ)": 0.91, "ωB97M-V": 1.0, "spread": "0.27 eV (33%)"}, "reaction_energy_with_the_by_product_in_the_gas_eV": {"r²SCAN+rVV10": -2.88, "rev-vdW-DF2": -2.74, "optB88-vdW": -3.15, "HSE06-D3(BJ)": -2.94, "ωB97M-V": -2.95, "spread": "0.41 eV (14%)"}, "desorption_barrier_of_the_by_product_eV": "The products lie under 0.1 eV higher apart than where the path ended, which may be a strained state.", "vibrations": "calculated and estimated", "log10_prefactor_per_second_at_250_C": 12.4, "notes_on_the_results": {"doubts": ["Another proposed path, which might be lower, came to nothing in DFT."]}}, "log10_rate_of_the_fastest_reaction_per_site_per_second": {"r²SCAN+rVV10": [3.4, 3.3, 2.2], "rev-vdW-DF2": [3.9, 3.1, 2.1], "optB88-vdW": [3.7, 4.1, 4.0], "HSE06-D3(BJ)": [2.4, 3.6, 2.7], "ωB97M-V": [2.5, 2.9, 1.7], "spread": [1.5, 1.2, 2.3]}, "other_reactions": [{"equation": "O–H* + Hf(MeCp)₂Me(OMe) → O–Hf(MeCp)₂Me* + MeOH", "r²SCAN+rVV10": {"reaction_energy_with_the_by_product_in_the_gas_eV": -1.07}}]}}, "comparison": {"about": "These are calculated steps on ideal slabs, and no forecast of whether or where a film grows, even where the methods agree. A rule that we built on such steps called 22 of 50 published cases of selective deposition rightly (44%), where always saying “no selectivity” gets 25. What follows comes from the same states as the rates above. The precursor's uptake is how often an empty site gains it for at least a second. Where the bound molecule stays that long, every collision is assumed to count, less any that a calculated saddle before that state turns back. Otherwise it's the collisions times the chance of its likeliest reaction that leaves its central atom there. It has a range where a product can fall back or carry that atom off, or where the whole molecule, if it ignored its neighbours, would fill most sites but leaves within a second, as the further step that uses that state up takes a second or no time. Where r²SCAN+rVV10 has a by-product leave within that second, its calculated exit is the further step, and gives no range.", "log10_of_the_precursor's_uptake_on_Cu(111)_over_that_on_SiO₂": {"r²SCAN+rVV10": ["-5.2 to 0.0", "-5.1 to -0.1", "-4.3 to 0.0"], "rev-vdW-DF2": ["-11.7 to -3.4", "-10.0 to -3.3", "-8.3 to -2.7"], "optB88-vdW": ["-10.3 to -2.1", "-9.7 to -3.1", "-9.2 to -3.6"], "spread": [6.5, 4.9, 4.9]}, "at_250_C": "By r²SCAN+rVV10, on Cu(111) the precursor is taken up by reacting (Hf(MeCp)₂Me(OMe) → C₁₄H₁₉HfO* + H*, by C–H scission), at about 10^-2 s⁻¹, or at very roughly 10^3 s⁻¹ if the product of another path (Hf(MeCp)₂Me(OMe) → Hf(MeCp)₂(OMe)* + Me*), which can fall back, is used up at once. On Cu(111) that holds only if the H that it loses doesn't return. On SiO₂ the precursor is taken up by reacting (O–H* + Hf(MeCp)₂Me(OMe) → O–Hf(MeCp)₂(OMe)* + CH₄), at about 10^3 s⁻¹. Its calculated uptake is left undecided between the two by r²SCAN+rVV10, but at least tenfold faster on SiO₂ by rev-vdW-DF2 and optB88-vdW."}, "run_times": {"about": "Measured hours of all the calculations that this pair draws on, most of which other records share. A card is a GPU.", "programs": ["dft", "dft", "PET-MAD-S 1.6.0", "dft-python", "simple-dftd3 1.7"], "r²SCAN+rVV10": {"core_hours": 1684.38}, "rev-vdW-DF2": {"core_hours": 72.7}, "optB88-vdW": {"core_hours": 60.7}, "HSE06-D3(BJ)": {"core_hours": 0.08, "card_hours": 0.05}, "ωB97M-V": {"core_hours": 0.22, "card_hours": 0.12}, "searches, and other runs": {"core_hours": 214.69, "card_hours": 0.09}}}